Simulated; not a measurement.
{"formula": "Ca2ZnAl7", "space_group": "P4mm", "property": "relaxed structure and formation energy", "method": {"name": "r²SCAN", "program": "dft", "known_error": "On alloys and other crystals with few anions or none in our tests, it missed measured formation enthalpies by 0.05 eV per atom and volumes by 1.5% on average. Its competing phases and elements may have used one too. Put on one zero, their energies agreed within 0.13 meV per atom in nine of ten, but about one magnetic run in fifty ended in another state."}, "notes": ["A learned potential took the relaxation's first steps, and DFT finished it. No distortion of lower symmetry was looked for, except any that an order of spins or orbitals brings, so the crystal may be unstable against one.", "The hull is built from a list of measured and predicted phases of these elements, in the same method. Most of those were relaxed by a learned potential and then loosely by DFT, which in a few left the potential's cell as it was.", "The states at the Fermi level are averaged over about 0.1 eV.", "A label such as Ca1 counts that element's sites, in the structure's order.", "The formation energy is relative to fcc Ca, hcp Zn and fcc Al."], "caution": "Some of these results are doubtful; see the notes after them.", "values": {"formation_energy_eV_per_atom": -0.269, "energy_above_hull_meV_per_atom": 0, "cohesive_energy_eV_per_atom": 3.35, "band_gap_eV": 0.0, "states_at_fermi_level_per_eV_per_atom": 0.23, "unenhanced_sommerfeld_coefficient_mJ_per_K2_per_mol_of_atoms": 0.54, "density_g_per_cm3": 2.74, "volume_Å3_per_atom": 20.29, "magnetic_order": "none", "dimensions_of_bonding": 3, "is_polar": true, "nearest_neighbours_Å": {"Zn–Al": 2.46, "Al–Al": 2.55, "Ca–Al": 3.24}, "neighbours": {"Ca1": "16 Al (8 at 3.26, 4 at 3.57 and 4 at 3.58 Å)", "Ca2": "12 Al (4 at 3.24, 4 at 3.44 and 4 at 3.54 Å) and 4 Zn at 3.24 Å", "Zn": "5 Al (1 at 2.46 and 4 at 2.58 Å) and 4 Ca at 3.24 Å", "Al1": "1 Zn at 2.46 Å, 4 Al at 2.66 Å and 4 Ca at 3.24 Å", "Al2 and Al3": "5 Al at 2.55 to 2.66 Å and 4 Ca at 3.26 Å", "Al4": "2 Zn at 2.58 Å, 6 Al (2 at 2.66 and 4 at 3.00 Å) and 4 Ca (2 at 3.44 and 2 at 3.58 Å) [distorted cuboctahedron]", "Al5": "8 Al (2 at 2.65, 2 at 2.66 and 4 at 3.00 Å) and 4 Ca (2 at 3.54 and 2 at 3.57 Å) [distorted cuboctahedron]"}, "lowest_mixture_of_other_formulas": [{"formula": "CaZnAl3", "space_group": "I4mm", "share_of_atoms": 0.5, "formation_energy_eV_per_atom": -0.314, "structure_is_from": "OQMD"}, {"formula": "CaAl2", "space_group": "Fd-3m", "share_of_atoms": 0.3, "formation_energy_eV_per_atom": -0.363, "structure_is_from": "the Materials Project"}, {"formula": "Al", "share_of_atoms": 0.2}], "energy_above_that_mixture_meV_per_atom": -3}, "structure": {"cell": {"a": 4.24, "c": 11.29}, "sites": [["Ca", "1a", 0, 0, 0], ["Ca", "1b", 0.5, 0.5, 0.4953], ["Zn", "1a", 0, 0, 0.3857], ["Al", "1a", 0, 0, 0.6037], ["Al", "1b", 0.5, 0.5, 0.1126], ["Al", "1b", 0.5, 0.5, 0.8865], ["Al", "2c", 0.5, 0, 0.255], ["Al", "2c", 0.5, 0, 0.7459]], "relaxed_in": "r²SCAN", "before_relaxation": {"source": "a guess, made by putting other elements into another crystal's structure, and relaxing or resizing it with learned potentials", "space_group": "P4mm", "cell": {"a": 4.265, "c": 11.221}, "sites": [["Ca", "1a", 0, 0, 0], ["Ca", "1b", 0.5, 0.5, 0.4936], ["Zn", "1a", 0, 0, 0.3843], ["Al", "1a", 0, 0, 0.604], ["Al", "1b", 0.5, 0.5, 0.1125], ["Al", "1b", 0.5, 0.5, 0.8856], ["Al", "2c", 0.5, 0, 0.2537], ["Al", "2c", 0.5, 0, 0.7457]]}}, "notes_on_the_results": {"notes": ["Learned potentials relaxed some other structures of this formula and put them higher, and DFT didn't calculate them, so one may still be lower. The nearest is in space group P-4m2, and is estimated to lie about 35 meV per atom higher.", "The relaxed crystal is itself among the listed phases, one built by analogy with a form of Ca₂AuGa₇.", "No moments survive from a start with parallel spins."]}, "run_times": {"relaxation_and_ground_state": ["The learned potential PET-MAD, first guess at the structure, which DFT may not use (10 atoms): 10 s on 4 vCPUs (Intel Xeon).", "r²SCAN single point, 4 runs (10 atoms): from 9 s (144 k-points, light settings) to 16 s (432 k-points) on 4 vCPUs (AMD EPYC), summing to 49 s.", "r²SCAN relaxation (10 atoms, 196 k-points, 6 steps): 9 s on 16 vCPUs (AMD EPYC).", "r²SCAN single point with band energies (10 atoms, 256 k-points, bands at 121 k-points): 10 s on 16 vCPUs (AMD EPYC).", "Together these used 9.0 vCPU-minutes."]}}